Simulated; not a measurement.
{"formula": "Ca3Pt6SiB2", "space_group": "R-3m", "property": "relaxed structure and formation energy", "method": {"name": "r²SCAN", "program": "our DFT code", "known_error": "On alloys and other crystals with few anions or none in our tests, it missed measured formation enthalpies by 0.05 eV per atom and volumes by 1.5% on average. Its competing phases and elements may have used any of our builds. Put on one zero, their energies agreed within 0.13 meV per atom in nine of ten, but about one magnetic run in fifty ended in another state."}, "notes": ["A learned potential took the relaxation's first steps, and DFT finished it. No distortion of lower symmetry was looked for, except any that an order of spins or orbitals brings, so the crystal may be unstable against one.", "The values with spin–orbit coupling rest on a further run, with no atom moved. All the others leave it out. In our tests on six compounds, our DFT code and VASP differed by 0.01 eV per atom on average in the coupling's effect on the formation energy.", "The hull is built from a list of measured and predicted phases of these elements, in the same method. Most of those were relaxed by a learned potential and then loosely by DFT, which in a few left the potential's cell as it was.", "In our tests the cohesive energies of 22 transition metals missed by 0.4 eV per atom on average, and a compound carries its elements' errors in proportion.", "The states at the Fermi level are averaged over about 0.1 eV.", "A label such as Ca1 counts that element's sites, in the structure's order.", "Our list of phases has no other structure of this formula, so none was compared."], "values": {"formation_energy_eV_per_atom": -0.896, "energy_above_hull_meV_per_atom": 47, "cohesive_energy_eV_per_atom": 5.68, "band_gap_eV": 0.0, "states_at_fermi_level_per_eV_per_atom": 0.31, "unenhanced_sommerfeld_coefficient_mJ_per_K2_per_mol_of_atoms": 0.72, "density_g_per_cm3": 11.56, "volume_Å3_per_atom": 16.05, "magnetic_order": "none", "formation_energy_with_spin_orbit_eV_per_atom": -0.873, "band_gap_with_spin_orbit_eV": 0.0, "states_at_fermi_level_with_spin_orbit_per_eV_per_atom": 0.32, "dimensions_of_bonding": 3, "is_polar": false, "nearest_neighbours_Å": {"Pt–B": 2.16, "Pt–Si": 2.64, "Ca–Pt": 3.08, "Ca–Ca": 3.12}, "neighbours": {"Ca1": "2 Ca at 3.12 Å, 12 Pt at 3.15 Å and 6 B at 3.20 Å", "Ca2": "9 Pt (3 at 3.08 and 6 at 3.20 Å), 4 Ca (1 at 3.12 and 3 at 3.35 Å) and 3 Si at 3.24 Å", "Pt": "2 B at 2.16 and 2.24 Å (93° apart), 1 Si at 2.64 Å, 5 Pt (2 at 2.75, 2 at 2.79 and 1 at 3.02 Å) and 5 Ca (1 at 3.08, 2 at 3.15 and 2 at 3.20 Å)", "Si": "6 Pt at 2.64 Å and 6 Ca at 3.24 Å", "B": "6 Pt (3 at 2.16 and 3 at 2.24 Å) and 3 Ca at 3.20 Å"}, "lowest_mixture_of_other_formulas": [{"formula": "CaPt2B", "space_group": "P6_422", "share_of_atoms": 0.667, "formation_energy_eV_per_atom": -0.874, "structure_is_from": "OQMD"}, {"formula": "CaPt2Si", "space_group": "Cmcm", "share_of_atoms": 0.333, "formation_energy_eV_per_atom": -1.082, "structure_is_from": "our own calculations"}], "energy_above_that_mixture_meV_per_atom": 47}, "structure": {"cell": {"a": 5.539, "c": 21.751}, "sites": [["Ca", "3a", 0, 0, 0], ["Ca", "6c", 0, 0, 0.1433], ["Pt", "18h", 0.1654, 0.8346, 0.4028], ["Si", "3b", 0, 0, 0.5], ["B", "6c", 0, 0, 0.3303]], "relaxed_in": "r²SCAN", "before_relaxation": {"source": "a calculated one, made by putting other elements into a structure from the Materials Project or the Crystallography Open Database and relaxing it with the learned potential PET-OMat", "space_group": "R-3m", "cell": {"a": 5.549, "c": 21.976}, "sites": [["Ca", "3a", 0, 0, 0], ["Ca", "6c", 0, 0, 0.1434], ["Pt", "18h", 0.1657, 0.8343, 0.4032], ["Si", "3b", 0, 0, 0.5], ["B", "6c", 0, 0, 0.3307]]}}, "notes_on_the_results": {"notes": ["The formation energy is relative to fcc Ca, fcc Pt, diamond Si and α-rhombohedral B.", "No lower state came from starting with parallel spins."]}, "run_times": {"relaxation_and_ground_state": ["The learned potential PET-MAD, first guess at the structure, which DFT may not use (12 atoms): 10 s on 4 vCPUs (AMD EPYC).", "Our DFT code, r²SCAN single point, 5 runs (12 atoms): from 9 s (196 k-points, light settings) to 18 s (500 k-points) on 4 vCPUs (AMD EPYC), summing to 72 s.", "Our DFT code, r²SCAN relaxation, 2 runs (12 atoms): 8 s (196 k-points, 5 steps) and 16 s (500 k-points, 4 steps) on 16 vCPUs (AMD EPYC).", "Our DFT code, r²SCAN single point with band energies (12 atoms, 245 k-points, bands at 150 k-points): 13 s on 16 vCPUs (AMD EPYC).", "Our DFT code, r²SCAN single point with density of states (12 atoms, 108 k-points, 864-point k-mesh for the density of states): 10 s on 16 vCPUs (AMD EPYC).", "Our DFT code, r²SCAN+SOC single point with density of states (12 atoms, 108 k-points, 864-point k-mesh for the density of states): 25 s on 16 vCPUs (AMD EPYC).", "Together these used 25 vCPU-minutes."]}}